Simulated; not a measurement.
{"property": "capture of carriers at a defect's level", "host": "β-Si₃N₄", "formula": "Si3N4", "space_group": "P6_3/m", "defect": "B on a site of Si next to Si on a site of N", "symbol": "B_Si–Si_N", "level": "(+2/+1)", "lies_on": "site 1 of N's 2 kinds (3 Si at a mean 1.73 Å in the crystal)", "series": ["Capture at the levels of B_Si–Si_N in β-Si₃N₄", "Capture at the (+2/+1) level of B_Si in β-Si₃N₄, alone and with a neighbouring defect", "Capture at the (+2/+1) level of Si_N in β-Si₃N₄, alone and with a neighbouring defect"], "method": "Every value is calculated by DFT, and not measured, in our plane-wave PAW DFT code. Each is under its method's name: the screened hybrid HSE06; DD-r²SCAN, which is r²SCAN with a share of 1/ε∞ = 0.248 of unscreened exact exchange; the middle-range hybrid HISS; or plain r²SCAN, whose gap is too narrow. The cell has 168 sites, on r²SCAN's lattice, with one mean-value k-point and smooth cutoffs centred on 480 eV (HSE06 and HISS) and 510 eV (DD-r²SCAN and r²SCAN). Each charge's start came from a search of many sites, shapes and spins in r²SCAN and HSE06, on an earlier build. HSE06 relaxed those starts. To find two states that a downhill path joins, one charge's structure is then given the other charge and relaxed. Each method relaxed both states at those spins, and followed each along the line through the minima, with closed shells kept unpolarised. Lower electronic states were searched for at both minima's structures, and not at the other points. The points take a looser SCF tolerance than the default, which moved a test's energy by under 0.2 meV. Where the carrier leaves its orbital on the defect, the difference of the two curves is extended as a straight line. Levels have Kumagai and Oba's correction (Phys. Rev. B 89, 195205), and count from that method's own band edges. The ions beyond the cell are added, as a second vibration that a point charge displaces, to the relaxation energies, Huang–Rhys factors, light, barriers and cross-sections. Cross-sections follow Alkauskas, Yan and Van de Walle (Phys. Rev. B 90, 075202), on each method's anharmonic curves. All take HSE06's electron–phonon coupling with the bands within 26 meV of the edge, uncorrected for the cell's charge, and a point charge's Sommerfeld factor at HSE06's harmonic mean mass. That analysis is by our own code. There is no spin–orbit coupling, dispersion term, vibrational entropy or narrowing of the gap by vibrations.", "lab_check": {"result": "This kind missed most of the marks that were set before it was compared with measurements. Only its levels passed. The figures are HSE06's, mostly for Si, Ge and GaN, and no gate oxide or silicon nitride was checked.", "levels": "Passed in HSE06 and DD-r²SCAN, and missed in the other two. 55 of 57 were found, and missed by 0.13 eV on average (10% of the gap), and by up to 0.67. DD-r²SCAN's missed by 0.13, HISS's by 0.18 and r²SCAN's by 0.28. Differences within a host missed by 0.14 eV, which is 90% of their mean size, though those over 0.2 eV had the right sign in 93% of pairs. The only three in oxides (Ga₂O₃ and ZnO) were all about 0.4 eV too shallow (34 to 71% of their depth). HSE06's gaps of GaN and AlN are 8% too narrow, and the other hybrids' 5 to 16% too wide. Oxides' gaps may be further off.", "relaxation_energies": "Missed. 20 were too large by 0.17 eV on average (53% of the measured mean), as an offset and not a factor, and the other hybrids' were larger still. In GaN about 0.07 eV of that comes from how the measured ones are defined. Changes within a host were good to 28%, and those over 0.1 eV had the right sign in 96% of pairs. Ten phonon energies were 37% too low, largely as they leave out the ions beyond the cell.", "light": "Missed. All 16 energies were too low, by 0.45 eV on average (17%; DD-r²SCAN's missed by 12% and HISS's by 11%) and by up to 1.3 in ZnO, though changes over 0.2 eV within a host all had the right sign. Ten widths in GaN were within 11% on average, but their order was unreliable.", "cross_sections": "Missed badly. 30 of 44 got a value. The 16 that release under three times their relaxation energy were off by a median factor of 10, and by up to 10⁵. The other 14 were off by a median factor of about 6,000, and by up to 10¹⁰ or more, nearly all too low, as were all 7 at attractive centres.", "barriers": "Missed. The cross-sections' own had a value for only 11, which missed by 0.02 eV on average, or as much as their size. Of the 16 classical barriers on the curves, 8 were under 0.1 eV, and the rest were 0.12 to 2.3 eV. So a high barrier or a small cross-section here doesn't show that the real capture is slow."}, "known_error": "A random sample, of 69 levels of 25 defects, was repeated in HSE06 in a cell about twice as large, at one k-point. In gaps over 2 eV the levels moved by 0.3% of the gap on average, the relaxation energies by 1.5% of their mean and the barriers by 5% of theirs. In narrower gaps those were 1.3%, 7% and 27%, the last mostly in a few cases. Cross-sections typically moved under twofold, but at worst by over 10⁵ (in Ge). By the later, fuller set of those repeats, about one in nine distances between the minima, and one in seven Huang–Rhys factors, moved by 10% or more. Searching 26 crossings in all coordinates changed their barriers by about 20% of their mean, and lowered 5 by over 0.1 eV. In a small cell, VASP's HSE06 repeated 172 sums of the two relaxation energies to 0.3% of their mean in the wider gaps, and to 0.5% in the narrower. In one more it ended in another electronic state, and was 55% higher. A barrier that rests on an extended curve is rough. Searching 61 defects again, with three times the random moves, found a lower state at 7 of their 183 stable charges (4%).", "definitions": "Q is the mass-weighted distance along the straight line from the higher charge's minimum (x = 0) to the lower's (x = 1). A charge's relaxation energy is its energy at the other's structure above its own minimum. Its phonon energy is from the cell's curvature along Q about that minimum, and its Huang–Rhys factor counts the phonons in its relaxation. A barrier on the curves is the least classical energy at which the two states meet, with the carrier at its band's edge. Tunnelling or a crossing off the line can make a real activation energy far lower, and a repulsive centre's field adds to it. Marcus's is (released − λ)²/4λ, for the mean relaxation energy λ, where the two are within twofold. A capture is inverted if it releases more than the final charge's relaxation energy. Light's energies are vertical ones, between the level and that band's edge. They're given where they lie in the gap and both charges keep the carrier on the defect, and don't show that it glows. A width is at half height, for a Gaussian. It takes one vibration along the line for all those in the cell, and so is narrower than they would give wherever soft and stiff ones both take part. A cross-section is for direct capture by many phonons alone, into one final structure, and is the coefficient over √(3kT/m), with the density-of-states mass. It leaves out capture through excited or hydrogen-like states, other vibrations, Auger capture and light, so a real one can be far larger. The carrier is taken to be in its band, though many oxides trap holes by themselves. A host's atom between the sites, with an empty site beside it, has sometimes just swung aside by about 1 Å, with its bonds whole. A small v is a vacancy.", "notes_with_values_in_HSE06_unless_they_name_another_method": ["Some of these results are doubtful; see the notes after them."], "band_gap_eV": {"HSE06": 5.77, "DD-r²SCAN": 6.95, "HISS": 6.62, "r²SCAN": 4.99}, "level_above_valence_band_eV": {"HSE06": 1.52, "DD-r²SCAN": 1.99, "HISS": 1.99, "r²SCAN": 0.85}, "distance_between_the_minima_u½Å": {"HSE06": 2.83, "DD-r²SCAN": 2.82, "HISS": 2.86, "r²SCAN": 2.77}, "longest_move_of_an_atom_Å": {"HSE06": 0.32, "DD-r²SCAN": 0.33, "HISS": 0.33, "r²SCAN": 0.32}, "part_of_each_relaxation_energy_from_ions_beyond_the_cell_eV": 0.21, "states": [{"charge": 2, "net_spin_μB": 0, "structure_in_HSE06": "One Si lies 0.82 Å from a 3-fold site of N, with 2 N at 1.87 to 2.01 Å, 2 Si at 2.23 to 2.32 Å and 1 B at 2.35 Å. One B lies 0.77 Å from a 4-fold site of Si, with 3 N at 1.43 to 1.57 Å. Those two atoms are 2.35 Å apart.", "relaxation_energy_eV": {"HSE06": 1.26, "DD-r²SCAN": 1.3, "HISS": 1.41, "r²SCAN": 1.09}, "phonon_energy_meV": {"HSE06": 41, "DD-r²SCAN": 41, "HISS": 43, "r²SCAN": 38}, "Huang_Rhys_factor": {"HSE06": 28.0, "DD-r²SCAN": 28.0, "HISS": 29.0, "r²SCAN": 25.0}}, {"charge": 1, "net_spin_μB": 1, "structure_in_HSE06": "One Si lies 0.56 Å from a 3-fold site of N, with 1 N at 1.94 Å, 1 B at 2.18 Å and 2 Si at 2.21 Å. One B lies 0.55 Å from a 4-fold site of Si, with 3 N at 1.51 to 1.55 Å and 1 Si at 2.18 Å. Those two atoms are 2.18 Å apart.", "relaxation_energy_eV": {"HSE06": 1.6, "DD-r²SCAN": 1.68, "HISS": 1.77, "r²SCAN": 1.53}, "phonon_energy_meV": {"HSE06": 42, "DD-r²SCAN": 43, "HISS": 44, "r²SCAN": 42}, "Huang_Rhys_factor": {"HSE06": 35.0, "DD-r²SCAN": 36.0, "HISS": 37.0, "r²SCAN": 33.0}}], "electron_capture": {"reaction": "B_Si–Si_N(+2) + e⁻ → B_Si–Si_N(+1)", "centre": "attractive", "energy_released_eV": {"HSE06": 4.24, "DD-r²SCAN": 4.96, "HISS": 4.63, "r²SCAN": 4.14}, "barrier_rests_on_an_extended_curve_in": "HSE06, DD-r²SCAN and r²SCAN", "barrier_on_the_curves_eV": {"HSE06": "1.9 to over 2.5, by where the extension begins", "DD-r²SCAN": "over 2.5", "HISS": "not found, as too few points count"}, "Marcus's_barrier_eV": {"HSE06": 1.38, "DD-r²SCAN": 2.01, "HISS": 1.46, "r²SCAN": 1.53}, "emitted_light_eV": {"HSE06": 2.64, "DD-r²SCAN": 3.28, "HISS": 2.87, "r²SCAN": 2.61}, "its_width_at_0_K_eV": {"HSE06": 0.61, "DD-r²SCAN": 0.64, "HISS": 0.64, "r²SCAN": 0.62}, "absorbed_light_that_frees_the_carrier_eV": {"HSE06": 5.51, "DD-r²SCAN": 6.26, "HISS": 6.04}, "doubts_on_the_cross_section": "An attractive centre often captures much faster through its hydrogen-like states.", "direct_multiphonon_cross_section_at_300_K_cm²": {"DD-r²SCAN": "under 1e-24", "r²SCAN": 3.7e-24}, "in_HSE06": {"coupling_eV_per_u½Å": 0.032, "coupling_taken_at": "B_Si–Si_N(+1)", "Sommerfeld_factor_at_300_K": 29.0}}, "hole_capture": {"reaction": "B_Si–Si_N(+1) + h⁺ → B_Si–Si_N(+2)", "centre": "repulsive", "energy_released_eV": {"HSE06": 1.52, "DD-r²SCAN": 1.99, "HISS": 1.99, "r²SCAN": 0.85}, "barrier_on_the_curves_eV": {"HSE06": 0.02, "r²SCAN": 0.02}, "Marcus's_barrier_eV": {"HSE06": 0.0, "DD-r²SCAN": 0.04, "HISS": 0.03, "r²SCAN": 0.04}, "emitted_light_eV": {"HSE06": 0.26, "DD-r²SCAN": 0.69, "HISS": 0.58}, "its_width_at_0_K_eV": {"DD-r²SCAN": 0.54}, "absorbed_light_that_frees_the_carrier_eV": {"HSE06": 3.13, "DD-r²SCAN": 3.67, "HISS": 3.76, "r²SCAN": 2.38}, "doubts_on_the_cross_section": "With the coupling at B_Si–Si_N(+1) instead, HSE06 gives 1.8e-21 cm².", "direct_multiphonon_cross_section_at_300_K_cm²": {"HSE06": 1.1e-19, "DD-r²SCAN": 7.3e-21, "HISS": 1.9e-20, "r²SCAN": 1e-19}, "its_range_among_the_hybrids_in_decades": 1.2, "in_HSE06": {"coupling_eV_per_u½Å": 0.0072, "coupling_taken_at": "B_Si–Si_N(+2)", "Sommerfeld_factor_at_300_K": 0.00019, "coefficient_at_300_K_cm³_per_s": 1.2e-12, "cross_section_cm²": {"150 K": 7.3e-21, "450 K": 3.6e-19}, "its_activation_energy_near_300_K_eV": 0.09}}, "agreement_between_methods": {"the_level_lies": {"in the gap's lower half": "HSE06, DD-r²SCAN, HISS and r²SCAN"}, "the_lower_barrier_on_the_curves_is": {"the hole's": "DD-r²SCAN and r²SCAN"}, "the_electron's_capture_is": {"inverted": "HSE06, DD-r²SCAN, HISS and r²SCAN"}, "the_hole's_capture_is": {"inverted": "HSE06, DD-r²SCAN and HISS", "not inverted": "r²SCAN"}, "range_of_λ_among_the_hybrids_as_percent_of_its_mean": 10}, "atoms_in_HSE06": {"orbital_that_takes_the_carrier": "By Löwdin's projections at x = 0.5 and one k-point, which can make like atoms differ, it has 40% on Si1 (mostly p), 12% on N3 (mostly p), 8% on N1 (mostly p) and 8% on B1 (mostly p), and 2% on the half of the atoms that is furthest from the defect.", "bonds_and_near_distances_that_change_most_Å_from_+2_to_+1": ["N3–Si1 2.006 → 2.544", "Si5–N3 1.934 → 1.751", "Si1–B1 2.352 → 2.176", "Si3–Si1 2.325 → 2.215", "N3–Si4 1.821 → 1.738", "N1–B1 1.432 → 1.507"], "columns": "atom | place at x = 0, in Å from the defect's middle | move to x = 1, in Å | moments at x = 0 and 1, in μB", "nearest_atoms": ["Si1 | -0.92 -0.60 0.42 | -0.19 0.10 -0.20 | 0.00 0.31", "B1 | 0.92 0.60 -0.42 | -0.14 -0.16 0.11 | 0.00 0.12", "N1 | 0.30 1.88 -0.34 | -0.03 -0.03 0.03 | 0.00 0.12", "N2 | 1.21 -0.14 -1.65 | 0.01 -0.04 0.02 | 0.00 0.05", "N3 | 0.99 -0.23 0.91 | 0.29 0.08 0.12 | 0.00 0.11", "N4 | -1.27 -0.55 2.25 | 0.02 0.03 -0.10 | 0.00 0.00", "Si2 | -1.43 -2.65 -0.28 | -0.01 0.03 -0.02 | 0.00 0.03", "Si3 | -2.75 0.65 -0.29 | -0.16 0.03 -0.01 | 0.00 0.04", "Si4 | 0.36 0.23 2.56 | 0.06 -0.02 -0.06 | 0.00 0.02", "Si5 | 2.73 -1.06 1.08 | 0.07 0.03 0.03 | 0.00 0.02"]}, "curves_in_HSE06": {"columns": "x | Q in u½Å | the cell's energy in eV above its own minimum, of B_Si–Si_N(+2) | of B_Si–Si_N(+1). Brackets mark a point that the curve leaves out, as one charge's electrons are changing their state there or before it, and a dash one that wasn't obtained.", "points": ["-0.93 | -2.64 | 2.665 | –", "-0.74 | -2.11 | 1.456 | –", "-0.54 | -1.52 | 0.649 | (3.053)", "-0.33 | -0.94 | 0.214 | (2.350)", "0.00 | 0.00 | 0.000 | 1.397", "0.25 | 0.71 | 0.084 | 0.826", "0.50 | 1.41 | 0.302 | 0.386", "0.75 | 2.12 | 0.626 | 0.101", "1.00 | 2.83 | 1.057 | 0.000", "1.30 | 3.67 | 1.728 | 0.156", "1.58 | 4.47 | 2.544 | 0.610", "1.87 | 5.29 | 3.574 | 1.405", "2.17 | 6.15 | (4.892) | 2.602"]}, "host_crystal": {"primitive_cell_Å": ["0.0000 0.0000 -2.9061", "3.8027 -6.5865 0.0000", "-7.6055 0.0000 0.0000"], "supercell_matrix": [[0, 2, 1], [0, 1, -1], [-4, -1, 0]], "nearest_image_Å": 13.2, "means_over_directions_in_r²SCAN": {"optical_permittivity": 4.02, "static_permittivity": 7.75, "mean_longitudinal_optical_phonon_meV": 130}, "masses_of_one_band_and_valley_in_HSE06": {"electron": {"density_of_states": 0.71, "harmonic_mean": 0.47}, "hole": {"density_of_states": 1.0, "harmonic_mean": 0.96}}}, "notes_on_the_results": {"notes_with_values_in_HSE06_unless_they_name_another_method": ["In HSE06 the range of the electron's barrier includes an extension from a point at which two orbitals seem to mix, which tends to be too high."]}, "run_times": ["HSE06 relaxation and search for lower electronic states in our DFT code, 3 runs (168 atoms): 16 to 22 s each on one H100.", "HSE06 in our DFT code: both charges' relaxations, the points of both curves, and the searches for lower electronic states (168 atoms): 148 s on one H100.", "HSE06 relaxation of the perfect supercell, and band edges in the primitive cell, in our DFT code (168 atoms): 27 s on one H200.", "HSE06 electron–phonon couplings with the band edges in our DFT code (168 atoms): 96 s on one H100.", "DD-r²SCAN in our DFT code: both charges' relaxations, the points of both curves, and the searches for lower electronic states (168 atoms): 149 s on one H100.", "DD-r²SCAN relaxation of the perfect supercell, and band edges in the primitive cell, in our DFT code (168 atoms): 17 s on one H200.", "HISS in our DFT code: both charges' relaxations, the points of both curves, and the searches for lower electronic states (168 atoms): 157 s on one H100.", "HISS relaxation of the perfect supercell, and band edges in the primitive cell, in our DFT code (168 atoms): 37 s on one H200.", "r²SCAN in our DFT code: both charges' relaxations, the points of both curves, and the searches for lower electronic states (168 atoms): 561 s on 32 vCPUs (Intel Xeon 6975P-C).", "r²SCAN relaxation of the perfect supercell, and band edges in the primitive cell, in our DFT code (168 atoms): 12 s on 32 vCPUs (AMD EPYC)."]}